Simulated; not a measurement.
{"formula": "Sr3MnSnO7", "space_group": "I4mm", "property": "dielectric response", "method": {"name": "r²SCAN+U (U = 1.7 eV on Mn) finite displacements for the vibrations and the Born charges, by forces and Berry phases, and PBEsol+U (U = 3.9 eV on Mn) perturbation theory for the electronic permittivity, at 0 K, in its magnetic order and averaged over that order's domains", "program": "dft", "known_error": "In our tests on magnetic insulators, nearly all with a U, PBEsol's electronic permittivity on its own structures was typically 17% above the measured one (17 crystals, whose mean errors ran from 5 to 40%), and in CrN, where it stood in as it does here, both permittivities were about 35% above those of one measured film."}, "notes": ["The indices and the reflectance, at normal incidence, hold well below the gap and above the vibrations, and the polarisability is by Clausius and Mossotti's relation. A single permittivity is a mean over directions, and the single index and the reflectance follow from the mean electronic permittivity. The principal indices are listed lowest first, and the birefringence is their spread.", "Tensors have x along a and y in the plane of a and b, and a Born tensor is that of the atom at its site's listed position, with a row for each direction of the field. An element's sites are numbered in the structure's order.", "The listed frequencies are harmonic, at Γ and transverse, with each degenerate set given once, and a negative one is imaginary. Stability away from Γ wasn't calculated.", "The values leave out spin–orbit coupling.", "The remaining notes are on the crystal's structure and ground state.", "In our tests on oxides, the gap in r²SCAN with a U missed measured ones by 0.5 eV on average, and was about as often too wide as too narrow.", "r²SCAN+U can choose the wrong magnetic order, or give one to a crystal that really has none."], "caution": "Some of these results are doubtful; see the notes after them.", "structure": {"cell": {"a": 3.942, "c": 20.384}, "sites": [["Sr", "2a", 0, 0, 0], ["Sr", "2a", 0, 0, 0.1751], ["Sr", "2a", 0, 0, 0.3698], ["Mn", "2a", 0, 0, 0.5825], ["Sn", "2a", 0, 0, 0.7781], ["O", "2a", 0, 0, 0.4907], ["O", "2a", 0, 0, 0.6758], ["O", "2a", 0, 0, 0.8802], ["O", "4b", 0, 0.5, 0.0842], ["O", "4b", 0, 0.5, 0.277]], "relaxed_in": "r²SCAN+U (U = 1.7 eV on Mn)", "starting_structure": "a calculated one, made by putting other elements into a structure from the Materials Project or the Crystallography Open Database and relaxing it with the learned potential PET-OMat"}, "values": {"static_permittivity": null, "electronic_permittivity": 6.28, "ionic_permittivity": null, "refractive_index": 2.51, "principal_refractive_indices": [2.235, 2.631, 2.631], "birefringence": 0.396, "reflectance_below_the_gap": 0.184, "electronic_polarisability_Å3_per_formula_unit": 24.1, "static_permittivity_tensor": null, "electronic_permittivity_tensor": [[6.92, 0, 0], [0, 6.92, 0], [0, 0, 4.99]], "born_charges_e": [{"site": "Sr1", "mean": 2.37, "tensor": [[2.33, 0, 0], [0, 2.33, 0], [0, 0, 2.46]]}, {"site": "Sr2", "mean": 2.45, "tensor": [[2.55, 0, 0], [0, 2.55, 0], [0, 0, 2.23]]}, {"site": "Sr3", "mean": 2.66, "tensor": [[2.39, 0, 0], [0, 2.39, 0], [0, 0, 3.21]]}, {"site": "Mn", "mean": 6.12, "tensor": [[7.25, 0, 0], [0, 7.25, 0], [0, 0, 3.86]]}, {"site": "Sn", "mean": 4.4, "tensor": [[4.21, 0, 0], [0, 4.21, 0], [0, 0, 4.77]]}, {"site": "O1", "mean": -2.3, "tensor": [[-1.72, 0, 0], [0, -1.72, 0], [0, 0, -3.46]]}, {"site": "O2", "mean": -2.46, "tensor": [[-1.81, 0, 0], [0, -1.81, 0], [0, 0, -3.76]]}, {"site": "O3", "mean": -2.4, "tensor": [[-1.97, 0, 0], [0, -1.97, 0], [0, 0, -3.24]]}, {"site": "O4", "mean": -3.1, "tensor": [[-6.54, 0, 0], [0, -1.77, 0], [0, 0, -1.0]]}, {"site": "O5", "mean": -2.32, "tensor": [[-3.11, 0, 0], [0, -1.8, 0], [0, 0, -2.04]]}], "infrared_active_frequencies_cm-1": [-118, 91, 99, 127, 158, 161, 176, 188, 214, 229, 246, 274, 281, 299, 418, 430, 540, 608, 690, 830], "permittivity_that_each_adds": null, "other_optical_frequencies_cm-1": [196, 295], "highest_polar_longitudinal_frequency_cm-1": 853}, "ground_state": {"method": "r²SCAN+U", "program": "dft", "energy_above_hull_meV_per_atom": 47, "magnetic_order": "antiferromagnetic"}, "notes_on_the_results": {"notes": ["Perturbation theory here doesn't take r²SCAN with spin, so the electronic permittivity is PBEsol+U's, on the same structure. HSE06 gave no electronic permittivity. The response to a field didn't converge with the k-points of our usual mesh, and no finer one was run. So PBEsol stood in for HSE06, with a U of 3.9 eV on Mn. In our tests PBEsol+U's value was 8 to 34% above HSE06's in seven magnets, and 81% in one with a narrow gap, so it doesn't compare well with another crystal's in HSE06.", "The static permittivity is too unsure to count as a result. A vibration at Γ is imaginary, at 118i cm⁻¹, so in r²SCAN+U the crystal would distort, unless zero-point motion or heat holds it. The ions' response holds only at a minimum. Moving the atoms along the vibration at 118i cm⁻¹ would lower the space group to Cm, or further, depending on how its components are combined. From the electrons and the real vibrations alone, the static permittivity would be 17.9 in the plane of a and b and 17.4 along c, with a mean of 17.7. That leaves out a polar vibration that came out imaginary or at zero, so a real crystal's value may be far higher for a field along that vibration's dipole.", "The lowest optical vibration's kinetic energy is 51% O and 49% Mn, and the highest one's 93% O.", "By site, the lowest vibration's kinetic energy is 49% Mn and 43% O4.", "With so narrow a gap the electronic permittivity can be far off.", "Whether it has a gap depends on its magnetic state, since it is a metal in at least one other that was tried.", "For comparison, the crystal was relaxed again and calculated wholly in PBEsol, with a U of 3.9 eV on Mn. Its volume there is 0.8% smaller. Its gap on the k-mesh is then 0.39 eV. That gives a mean electronic permittivity of 6.26 and no firm static one, with the lowest vibration at 33 cm⁻¹. That relaxation, and any run in PBEsol with phonons or Berry phases, count in this record's times, but not in its values.", "A separate calculation in HSE06, on the structure that is given, and free to go on to a finer k-mesh, gave a mean electronic permittivity of 4.69."]}, "run_times": {"this_property": ["r²SCAN+U finite-difference Γ-point phonons with their ground state (24 atoms, 128 k-points, spin-polarised): 18 min on 16 vCPUs (AMD EPYC).", "r²SCAN+U single point with Berry-phase polarisation, 31 runs (24 atoms, 7×7×7 k-mesh, spin-polarised): 36 s to 3.3 min each on 16 vCPUs, summing to 45 min.", "HSE06 single point (24 atoms, 32 k-points, spin-polarised): 67 s on 16 vCPUs (AMD EPYC).", "HSE06 DFPT permittivity and Born charges with their ground state (24 atoms, 32 k-points, spin-polarised): 52 min on 32 vCPUs (Intel Xeon).", "PBEsol+U single point, 20 runs (24 atoms, spin-polarised): from 10 s (32 k-points) to 37 s (20 k-points, light settings) on 4 vCPUs, summing to 6.2 min.", "PBEsol+U single point (24 atoms, 128 k-points, spin-polarised): 15 s on 16 vCPUs (AMD EPYC).", "PBEsol+U search for the lowest filling of the orbitals, 3 runs (24 atoms, 15 k-points, spin-polarised, light settings): 9 to 11 s each on 4 vCPUs, summing to 29 s.", "PBEsol+U single point with band energies, 3 runs (24 atoms, spin-polarised): from 18 s (128 k-points, bands at 9 k-points) to 30 s (128 k-points, bands at 79 k-points) on 16 vCPUs (AMD EPYC), summing to 72 s.", "PBEsol+U single point with band energies (24 atoms, 189 k-points, bands at 9 k-points, spin-polarised): 89 s on 4 vCPUs (Intel Xeon Platinum 8488C).", "PBEsol+U DFPT permittivity and Born charges with their ground state (24 atoms, 128 k-points, 360-point k-mesh for the density and further k-points of its own for the field's response, spin-polarised): 4.5 min on 32 vCPUs (Intel Xeon).", "PBEsol+U relaxation (24 atoms, 64 k-points, spin-polarised, 5 steps): 41 s on 4 vCPUs (Intel Xeon 6975P-C).", "PBEsol+U DFPT Γ-point phonons, permittivity and Born charges with their ground state (24 atoms, 189 k-points, 243-point k-mesh for the density and further k-points of its own for the field's response, spin-polarised): 6.3 min on 32 vCPUs (Intel Xeon).", "PBEsol+U DFPT Γ-point phonons with their ground state (24 atoms, 540 k-points, spin-polarised): 10 min on 16 vCPUs (AMD EPYC).", "Together these used 55 vCPU-hours."]}}